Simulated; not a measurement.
{"formula": "ZnTe", "space_group": "F-43m", "property": "point defect", "of": {"defect": "I on Te's site"}, "method": {"name": "HSE06 supercell at one k-point, with the atoms held where r²SCAN+rVV10 left them after a search in PBEsol, and corrected for its size", "program": "VASP 6.6.1, with our DFT code for the band gap and the permittivities, and pydefect 0.10.1 for the correction", "known_error": "Twenty donors' levels were 0.13 eV from measured ones on average, but the eight deeper than 0.1 eV were 0.3 off and the worst 1.2."}, "notes": ["Charges from +1 to −1 were calculated, in a supercell of 54 atoms whose images lie 12.9 Å apart. There, at one mean-value k-point, away from Γ, VASP relaxed nine defect structures with PBEsol, and then, with r²SCAN+rVV10, the best at each charge that the defect held. A relaxation stops, often at its first step in the second functional, once it is predicted to gain under 4 meV more in the first or 8 meV in the second, and that gain is counted. One that runs out of steps may have up to 50 meV left. The size correction (after Kumagai and Oba) uses a static permittivity of 10.3.", "Only the nearest neighbours are listed, so longer bonds may be left out.", "A shallow level's depth isn't the hybrid's own, since the model takes its mass and permittivity from the study in r²SCAN.", "The remaining notes are on the crystal's structure and ground state.", "The gap in r²SCAN+rVV10 is typically 20 to 30% too narrow, by our tests.", "With spin–orbit coupling a gap in r²SCAN+rVV10 is usually too narrow, so it needn't be nearer the real one than the gap without."], "values": {"host_band_gap_eV": 2.32, "stable_charges": [1, 0], "transition_levels": [{"charges": "+1/0", "above_valence_band_eV": 2.3, "below_conduction_band_eV": 0.02, "kind": "shallow donor"}]}, "structure": {"cell": {"a": 6.082}, "sites": [["Zn", "4a", 0, 0, 0], ["Te", "4c", 0.25, 0.25, 0.25]], "relaxed_in": "r²SCAN+rVV10", "starting_structure": "a calculated one from the Materials Project"}, "ground_state": {"method": "r²SCAN+rVV10", "program": "our DFT code", "energy_above_hull_meV_per_atom": 0, "magnetic_order": "none"}, "notes_on_the_results": {"notes": ["VASP then ran HSE06 on three of the defect's structures and on the perfect cell, with the atoms held. Those are the states that were stable in r²SCAN or might become so, and the hybrid hasn't tested any other charge. The valence-band top is the perfect cell's highest level, moved by r²SCAN's step from its k-point to the true top, and the gap of 2.3 eV is HSE06's by our DFT code. These values leave out spin–orbit coupling, which narrows the ground state's gap by 0.28 eV.", "As the Fermi level rises through the gap, the defect's charge goes from +1 to 0. (+1/0) is shallow: no deeper state of its electron was found, and a hydrogen-like model with a calculated band mass of 0.13 free-electron masses binds it by roughly 0.016 eV. No negative state was found to be stable in the gap (though the crossing (+1/−1) lies only 0.11 eV inside the conduction band).", "Counting from the valence-band top, the study from r²SCAN+rVV10's energies, in the same gap, has (+1/−1) at 2.25 eV.", "At a charge of +1, it has 4 Zn at 2.81 to 2.88 Å, where Te had 4 Zn at 2.63 Å.", "At a charge of −1 the extra electrons spread widely from each of the search's usual starting structures that settled in PBEsol, whose conduction band lies too low. So four distorted starting structures were relaxed again at a k-point where that band lies 0.42 eV higher. The lowest structure that kept those electrons localised was relaxed in r²SCAN+rVV10 at the usual k-point, and kept them there too.", "The remaining notes are on the crystal's structure and ground state.", "The crystal's relaxation began in space group P3_1 with 6 atoms in the primitive cell, and ended within 0.03 Å of the higher symmetry of space group F-43m."]}, "run_times": {"this_property": ["Our DFT code, r²SCAN single point, 2 runs (2 atoms): 4 s (6×6×6 k-mesh) and 6 s (9×9×9 k-mesh) on 4 vCPUs.", "Our DFT code, r²SCAN single point with band energies, 3 runs (2 atoms): from 5 s (7×7×7 k-mesh, bands at 4 k-points) to 7 s (6×6×6 k-mesh, bands at 45 k-points) on 4 vCPUs (AMD EPYC), summing to 18 s.", "Our DFT code, HSE06 single point with band energies (2 atoms, 6×6×6 k-mesh, bands at 3 k-points): 13 s on 16 vCPUs (AMD EPYC).", "Our DFT code, r²SCAN DFPT Γ-point phonons, permittivity and Born charges with their ground state (2 atoms, 7×7×7 k-mesh, further k-points of its own for the field's response): 16 s on 4 vCPUs (AMD EPYC).", "pydefect, finite-size charge corrections, 15 runs: 2 to 3 s each on 4 vCPUs, summing to 33 s.", "Its runs, timed or not, include those on the perfect crystal, and the semilocal search for the defect's structures."]}}